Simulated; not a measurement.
{"formula": "Al2O3", "space_group": "C2/m", "property": "a calculation that gave no result", "of": {"calculation": "a search for hops corrected by DFT", "settings": {"ion": "O", "by": "vacancy", "directions": 1}}, "method": {"name": "a search for hops corrected by DFT, for the crystal as relaxed in r²SCAN", "program": "UPET 0.3.1, and the DFT code"}, "notes": ["The remaining notes are on the crystal's structure and ground state.", "A real form can lie above another if it is made at high pressure or temperature. DFT can also misrank two forms, as r²SCAN puts rutile above anatase, and hcp Co above bcc.", "The gap in r²SCAN is typically 20 to 30% too narrow, by our tests."], "structure": {"cell": {"a": 11.809, "b": 2.91, "c": 5.62, "beta": 104.05}, "sites": [["Al", "4i", 0.0904, 0, 0.2957], ["Al", "4i", 0.342, 0, 0.1828], ["O", "4i", 0.1606, 0, 0.6089], ["O", "4i", 0.1735, 0, 0.067], ["O", "4i", 0.4952, 0, 0.7573]], "relaxed_in": "r²SCAN", "starting_structure": "a measured one from the Crystallography Open Database"}, "ground_state": {"method": "r²SCAN", "program": "dft", "energy_above_hull_meV_per_atom": 21, "magnetic_order": "none"}, "notes_on_the_results": {"notes": ["No barrier is given for O by vacancies, since DFT moves the vacancy's atoms so far from the learned potential's places that it may be another one. The search ran in the learned potential PET-MAD, in a supercell of 60 atoms that repeats every 8.3 Å, with the crystal's lattice held. The vacancy is made by removing O²⁻, against a uniform background charge. As the potential relaxes it in this supercell, without DFT, the vacancy is lowest at O3. It is 0.34 eV higher at O1 and 0.64 eV higher at O2. In r²SCAN, O1 is the lowest, and O2 is 0.14 eV higher and O3 is 0.85 eV higher. As DFT relaxed O3, an atom moved 1.0 Å, so its energy may be another form's. As DFT relaxed O1, an atom moved 1.4 Å, so its energy may be another form's. As DFT relaxed O2, an atom moved 1.2 Å, so its energy may be another form's. Energies are counted from the vacancy's lowest form, and the potential's values, in the same supercell, are in brackets. Those values and all of the potential's other figures below come from structures that the potential relaxed and DFT didn't. The potential's figures are counted from its own lowest form, which it puts 0.34 eV below the one that is lowest in r²SCAN. The vacancy's hop calculated in r²SCAN is one from O1 to O1, of 2.91 Å along b, with its saddle at 8.59 eV (3.76). DFT's steps broke off before they had settled the saddle at 8.59 eV, so that energy is only the last step's, and is no result. The potential's own energies, on structures that it relaxed and DFT didn't, give 3.76 eV in this supercell. Taken as they stand, DFT's give a path along b at 8.59 eV. That figure comes from a run that broke down, so it is no result. The potential's own figures are also in doubt, since the vacancy's forms shift against each other by 1.64 eV between supercells of 60 and 300 atoms. Within one search, any second potential only recalculates the energies, with no atom moved, and its figures aren't given here.", "The remaining notes are on the crystal's structure and ground state.", "The crystal lies 21 meV per atom above another structure of this formula, a measured one (COD 2300448) in space group R-3c."]}, "run_times": {"this_calculation": ["The learned potential PET-MAD, relaxations and nudged elastic bands for a vacancy's hops, then single points of the smaller cell in PET-OMat (59 atoms, at least 13 paths, minima and saddles relaxed again with 299 atoms): 35 min on 16 vCPUs (AMD EPYC).", "The learned potential PET-MAD, finite-difference Hessian to precondition DFT's steps, 4 runs (59 atoms): 49 to 52 s each on 4 vCPUs (AMD EPYC), summing to 3.4 min.", "r²SCAN single point, 41 runs (59 atoms, 1 k-point, charged cell): 8 to 22 s each on 4 vCPUs (AMD EPYC), summing to 8.1 min.", "Together these used 10 vCPU-hours."]}}